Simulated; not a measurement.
{"formula": "SnSeS", "space_group": "Pmn2_1", "property": "relaxed structure and formation energy", "method": {"name": "r²SCAN+rVV10", "program": "dft", "known_error": "On layered crystals in our tests, it missed measured formation enthalpies by 0.08 eV per atom and volumes by 1.9% on average. Its competing phases and elements may have used any of our builds. Put on one zero, their energies agreed within 0.13 meV per atom in nine of ten, but about one magnetic run in fifty ended in another state."}, "notes": ["The values with spin–orbit coupling rest on a further run, with no atom moved. All the others leave it out.", "The hull is built from a list of measured and predicted phases of these elements, in the same method. Most of those were relaxed by a learned potential and then loosely by DFT, which in a few left the potential's cell as it was.", "A label such as Sn1 counts that element's sites, in the structure's order.", "The formation energy is relative to grey Sn, trigonal Se and orthorhombic S₈."], "caution": "Some of these results are doubtful; see the notes after them.", "structure": {"cell": {"a": 3.747, "b": 6.474, "c": 12.253}, "sites": [["Sn", "2a", 0, 0.0751, 0.0003], ["Sn", "2a", 0, 0.4183, 0.5], ["Se", "2a", 0, 0.4114, 0.1304], ["Se", "2a", 0, 0.7552, 0.3696], ["S", "2a", 0, 0.0884, 0.6178], ["S", "2a", 0, 0.7459, 0.8824]], "relaxed_in": "r²SCAN+rVV10", "before_relaxation": {"source": "a calculated one from the Open Quantum Materials Database", "space_group": "Pmn2_1", "cell": {"a": 3.776, "b": 6.544, "c": 13.288}, "sites": [["Sn", "2a", 0, 0.0261, 0], ["Sn", "2a", 0, 0.4677, 0.4999], ["Se", "2a", 0, 0.3621, 0.1225], ["Se", "2a", 0, 0.8033, 0.3774], ["S", "2a", 0, 0.1372, 0.6094], ["S", "2a", 0, 0.6959, 0.8905]]}}, "values": {"formation_energy_eV_per_atom": -0.478, "energy_above_hull_meV_per_atom": 5, "cohesive_energy_eV_per_atom": 3.56, "band_gap_eV": 0.95, "gap_is_direct": false, "least_direct_gap_eV": 1.14, "density_g_per_cm3": 5.13, "volume_Å3_per_atom": 24.77, "magnetic_order": "none", "formation_energy_with_spin_orbit_eV_per_atom": -0.473, "band_gap_with_spin_orbit_eV": 0.94, "least_direct_gap_with_spin_orbit_eV": 1.09, "dimensions_of_bonding": 2, "is_polar": true, "nearest_neighbours_Å": {"Sn–S": 2.57, "Sn–Se": 2.7}, "neighbours": {"Sn1": "3 S (1 at 2.57 and 2 at 2.59 Å) and 3 Se at 2.70 Å [SnS₃Se₃ octahedron]", "Sn2": "3 S (1 at 2.58 and 2 at 2.59 Å) and 3 Se at 2.70 Å [SnS₃Se₃ octahedron]", "Se1": "3 Sn at 2.70 Å", "Se2": "3 Sn at 2.70 Å", "S1": "3 Sn (1 at 2.58 and 2 at 2.59 Å)", "S2": "3 Sn (1 at 2.57 and 2 at 2.59 Å)"}, "shortest_distances_of_other_pairs_Å": {"Sn–Sn": 3.7}, "lowest_mixture_of_other_formulas": [{"formula": "SnS2", "space_group": "P-3m1", "share_of_atoms": 0.5, "formation_energy_eV_per_atom": -0.521, "structure_is_from": "the Materials Project"}, {"formula": "SnSe2", "space_group": "P-3m1", "share_of_atoms": 0.5, "formation_energy_eV_per_atom": -0.443, "structure_is_from": "the Materials Project"}], "energy_above_that_mixture_meV_per_atom": 5}, "measured": ["Measured on SnSSe (alloy, P-3m1): band gap 1.59 eV (nanostructure, diffuse reflectance)."], "notes_on_the_results": {"notes": ["DFT reaches this structure both by itself and after a learned potential has taken the relaxation's first steps. No distortion of lower symmetry was looked for, except any that an order of spins or orbitals brings, so the crystal may be unstable against one.", "Through its 3 Se and 3 S, each Sn shares edges with 6 Sn.", "The strongest bonds, judged by their lengths, form layers, and the shortest contact between those is Se–Se at 3.68 Å.", "Another structure of this formula, one from the Materials Project in space group P3m1, lies 9 meV per atom above the crystal.", "No moments survive from a start with parallel spins.", "The band gap is indirect, from the zone-boundary point k = (0, 0.5, 0) to Γ. The least direct gap lies at Γ. Here k is in the reciprocal axes of the conventional cell.", "At its size, the gap in r²SCAN+rVV10 is typically 20 to 40% too narrow, by our tests, and can be under half the real one."]}, "run_times": {"relaxation_and_ground_state": ["The learned potential PET-MAD, first guess at the structure, which DFT may not use (12 atoms): 16 s on 4 vCPUs (AMD EPYC).", "r²SCAN+rVV10 single point, 3 runs (12 atoms): from 17 s (48 k-points) to 20 s (30 k-points, spin-polarised) on 4 vCPUs (AMD EPYC), summing to 56 s.", "r²SCAN+rVV10 relaxation, 3 runs (12 atoms, 30 k-points): from 24 s (6 steps) to 29 s (7 steps) on 4 vCPUs (AMD EPYC), summing to 78 s.", "r²SCAN+rVV10 relaxation, 2 runs (12 atoms): 7 s (150 k-points, 2 steps) and 12 s (64 k-points, 6 steps) on 16 vCPUs (AMD EPYC).", "r²SCAN+rVV10 single point with band energies (12 atoms, 80 k-points, bands at 99 k-points): 17 s on 16 vCPUs (AMD EPYC).", "r²SCAN+rVV10 single point with band energies (12 atoms, 80 k-points, bands at 12 k-points): 18 s on 4 vCPUs (AMD EPYC).", "r²SCAN+rVV10+SOC single point with band energies (12 atoms, 48 k-points, bands at 13 k-points): 22 s on 16 vCPUs (Intel Xeon).", "Together these used 27 vCPU-minutes."]}}